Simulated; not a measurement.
{"formula": "K2Tl3Br5", "space_group": "C2/m", "property": "effective masses", "method": {"name": "r²SCAN+rVV10 without spin–orbit coupling or phonons, as the bare bands' conductivity masses, averaged over each edge's carriers at 300 K", "program": "The DFT code and BoltzTraP2 26.3.1", "known_error": "Without spin–orbit coupling, masses in compounds of Tl, Pb, Bi, Po or At can be far off, and in our tests on two lead chalcogenides were about four times the measured ones or more."}, "notes": ["A carrier's mass is the harmonic mean over directions.", "The distance to the next band is the least at one k-point, among the states within 0.1 eV of the edge.", "Spin–orbit coupling on its heavy atoms can change the masses markedly.", "Coordinates of k are in the reciprocal axes of the conventional cell.", "The remaining notes are on the crystal's structure and ground state.", "Without spin–orbit coupling, the gap in r²SCAN+rVV10 of a halide of Tl or Pb is typically about 10% too narrow.", "With spin–orbit coupling a gap in r²SCAN+rVV10 is usually too narrow, so it needn't be nearer the real one than the gap without."], "caution": "Some of these results are doubtful; see the notes after them.", "values": {"electron_mass_mₑ": 1.0, "electron_masses_by_direction_mₑ": {"along b": 0.54, "along c": 1.1, "normal to the bc plane": 9.1}, "electron_density_of_states_mass_mₑ": 2.0, "effective_density_of_conduction_states_at_300_K_per_cm3": 6.9e+19, "conduction_bottom_at": "zone-boundary point k = (0.5, 0.5, 0)", "distance_to_the_next_conduction_band_eV": 0.3, "hole_mass_mₑ": 2.1, "hole_masses_by_direction_mₑ": {"at 6° from a": 1.2, "at 6° from the normal to the ab plane": 2.9, "along b": 4.1}, "hole_density_of_states_mass_mₑ": 5.4, "effective_density_of_valence_states_at_300_K_per_cm3": 3.2e+20, "valence_top_at": "near k = (1, 0.18, 0)", "distance_to_the_next_valence_band_eV": 0.03}, "structure": {"cell": {"a": 17.171, "b": 4.325, "c": 11.862, "beta": 126.73}, "sites": [["K", "4i", 0.1648, 0, 0.7657], ["Tl", "2a", 0, 0, 0], ["Tl", "4i", 0.3896, 0, 0.6366], ["Br", "2d", 0, 0.5, 0.5], ["Br", "4i", 0.2187, 0, 0.3009], ["Br", "4i", 0.3882, 0, 0.0743]], "relaxed_in": "r²SCAN+rVV10", "starting_structure": "a calculated one from the Alexandria database"}, "ground_state": {"method": "r²SCAN+rVV10", "program": "dft", "energy_above_hull_meV_per_atom": 66, "magnetic_order": "none"}, "notes_on_the_results": {"notes": ["HSE06 puts the valence top near k = (0, 0.23, 0.5), so the holes' masses may differ from these."]}, "run_times": {"this_property": ["r²SCAN+rVV10 single point with band energies, 5 runs (10 atoms, 36 k-points): from 6 s (bands at 287 k-points) to 20 s (bands at 320 k-points) on 16 vCPUs, summing to 59 s.", "r²SCAN+rVV10 single point with band energies (10 atoms, 36 k-points, bands at 1 k-point): 14 s on 4 vCPUs (Intel Xeon).", "BoltzTraP2, band interpolation and Boltzmann transport (10 atoms, 4 bands, 557 irreducible k-points): 4 s on 4 vCPUs (AMD EPYC).", "Together these used 17 vCPU-minutes."]}}